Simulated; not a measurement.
{"formula": "RhPt5Zn4", "space_group": "P4/mmm", "property": "Bader charges", "method": {"name": "r²SCAN, with Bader's analysis of the density", "program": "our DFT code", "known_error": "In our tests on over 100 crystals, our DFT code's and VASP's mean charges of an element differed by 0.01 e in the median, and by about 0.3 e at most, in perchlorates, where our DFT code's match a calculation with all the electrons."}, "notes": ["Sites are numbered by element in the order of the structure's list, and are given only where an element's atoms differ by 0.05 e or more.", "A Bader charge is not an oxidation state: in a salt it's usually smaller, and in an alloy it also counts how the atoms share the space.", "Our own script averages the atoms' charges, and gives any maximum of the density on a bond between two like atoms of a non-metal or metalloid to those atoms.", "Electrons between the atoms, as in an electride, count as an atom's unless the density has a maximum there.", "The values leave out spin–orbit coupling.", "The remaining notes are on the crystal's structure and ground state.", "The magnetic orders were compared without spin–orbit coupling, which is strong on Rh, and can change which is lowest.", "r²SCAN can give a metal moments that are too large, or that the real one lacks, and can choose the wrong order."], "values": {"mean_charges_e": {"Rh": 0.24, "Pt": -0.58, "Zn": 0.66}, "charges_of_unlike_sites_e": {"Pt1": -0.66, "Pt2": -0.45, "Pt3": -0.66}, "mean_basin_volumes_Å3": {"Rh": 13.9, "Pt": 17.7, "Zn": 10.1}}, "structure": {"cell": {"a": 2.814, "c": 18.026}, "sites": [["Rh", "1a", 0, 0, 0], ["Pt", "1d", 0.5, 0.5, 0.5], ["Pt", "2h", 0.5, 0.5, 0.1062], ["Pt", "2h", 0.5, 0.5, 0.3035], ["Zn", "2g", 0, 0, 0.2044], ["Zn", "2g", 0, 0, 0.4016]], "relaxed_in": "r²SCAN", "starting_structure": "a calculated one from the Alexandria database"}, "ground_state": {"method": "r²SCAN", "program": "our DFT code", "energy_above_hull_meV_per_atom": 20, "magnetic_order": "ferromagnetic"}, "run_times": {"this_property": ["Our DFT code, r²SCAN single point with Bader charges (10 atoms, 676 k-points, spin-polarised): 26 s on 16 vCPUs (AMD EPYC)."]}}